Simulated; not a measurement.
{"formula": "Ca3Ga3TaSi2O14", "space_group": "P321", "property": "the electronic and static permittivities, Born charges and optical vibrations at Γ", "method": {"name": "the dielectric response, starting from the crystal as relaxed in r²SCAN+D4", "program": "our DFT code", "run_in": "r²SCAN+D4", "as_run": ["Our DFT code calculated the response to a field by perturbation theory in r²SCAN, and the vibrations at Γ from displacements in r²SCAN+D4, for the relaxed crystal."], "by_quantity": ["birefringence: r²SCAN, of the electrons alone, at long wavelengths; in size", "electronic permittivity: r²SCAN", "refractive index: r²SCAN, of the electrons alone, at long wavelengths"], "in_general": "Perturbation theory gives the electronic permittivity and, except in most magnets, the Born charges. Where it can't take the ground state's functional, another stands in. Harmonic vibrations give the ions' part. Against measurements, r²SCAN's electronic permittivity was typically 5% off (HSE06's 2%), at worst 31% high or 66% low, and the top frequency 3%. Across 120 crystals, r²SCAN's static permittivity was typically 4% off below 20, and 21% above. Our DFT code gives the electrons' response and force constants. A repeat uses VASP. Our own scripts take slopes where runs give only forces or Berry phases, impose symmetry and sum rules, find the modes, and apply Gonze and Lee's formulas."}, "notes": ["Our DFT code calculated the response to a field by perturbation theory in r²SCAN, and the vibrations at Γ from displacements in r²SCAN+D4, for the relaxed crystal."], "structure": {"cell": {"a": 8.076, "c": 4.968}, "sites": [["Ca", "3e", 0.424, 0, 0], ["Ga", "3f", 0.7455, 0, 0.5], ["Ta", "1a", 0, 0, 0], ["Si", "2d", "1/3", "2/3", 0.5515], ["O", "2d", "1/3", "2/3", 0.2303], ["O", "6g", 0.0836, 0.2254, 0.2365], ["O", "6g", 0.1553, 0.6793, 0.6912]], "relaxed_in": "r²SCAN+D4", "starting_structure": "a measured one from the Crystallography Open Database"}, "values": {"electronic_permittivity": "3.28 (in r²SCAN)", "static_permittivity": 24.3, "refractive_index": "1.811 (in r²SCAN)", "birefringence": "0.069 (in r²SCAN)", "lowest_optical_vibration_at_Γ_in_cm⁻¹": 45, "highest_vibration_at_Γ_without_the_longitudinal_shift_in_cm⁻¹": 1001, "highest_vibration_at_Γ_with_the_longitudinal_shift_in_cm⁻¹": 1042}, "notes_on_the_results": {"notes": ["Electronic permittivity ε∞, with the ions held: 3.20 in the plane of a and b and 3.45 along c, with a mean of 3.28. Well below the gap and above the vibrations, the mean gives a refractive index of 1.811, and the birefringence is 0.069, with the higher index for a field along c.", "Born charges in e, as means over directions, with their range over an element's sites: Ca +2.49, Ga +2.97, Ta +5.73, Si +3.10, O −2.18 to −1.80.", "Static permittivity, with the ions free and the cell held: 19.3 in the plane of a and b and 34.5 along c, with a mean of 24.3. Of the 21.1 that the ions add to the mean, 7.46 comes from the vibration at 45 cm⁻¹ (kinetic energy 77% O and 17% Ca) and 6.53 from that at 76 cm⁻¹ (74% Ca and 17% O). The polar vibrations' mean frequency, weighted by what each adds and taken over inverse squares, is 64 cm⁻¹.", "Optical vibrations at Γ, without the longitudinal shift, run from 45 to 1001 cm⁻¹, and number 66. The lowest one's kinetic energy is 77% O and 17% Ca, and the highest one's 57% O and 43% Si. With the field that a long polar wave brings, the highest frequency in any direction is 1042 cm⁻¹."]}, "run_times": {"this_calculation": ["Our DFT code, r²SCAN+D4 finite-difference Γ-point phonons with their ground state (23 atoms, 36 k-points): 3.5 min on 16 vCPUs (AMD EPYC).", "Our DFT code, r²SCAN DFPT permittivity and Born charges with their ground state (23 atoms, 36 k-points, 6×6×6 k-mesh for the field's response in a reduced basis): 2.1 min on 16 vCPUs (AMD EPYC).", "Together these used 90 vCPU-minutes."]}}